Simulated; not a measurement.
{"material": "amorphous Sb₂₁Si₁₈S₆₁", "nominal_atomic_percent": {"S": 61.0, "Sb": 21.0, "Si": 18.0}, "how_its_cells_were_made": "A learned potential (a NEP) cooled 6 melts of about 100 atoms (starting temperature 1200 K) at 0.7 K/ps, under 0.3 GPa, and another, PET-MAD, annealed them. VASP, in r²SCAN+rVV10 without spin, then relaxed each glass's atoms and volume at 0 K. The melts were cooled under a load, which was chosen to bring six trial glasses near their measured densities. So fast a quench leaves more disorder than a real glass has, and the composition may really crystallise or unmix.", "cell": "Number 4 of 6. One cell's values scatter about the glass's.", "atoms_in_the_cell": {"S": 62, "Sb": 22, "Si": 18}, "structure": {"method": "A learned potential's quench, last relaxed in r²SCAN+rVV10 by our DFT code.", "cubic_cell_side_angstrom": 13.966, "positions_angstrom": {"S": [[2.17, 7.2, 7.27], [7.79, 5.36, 3.45], [2.01, 12.07, 4.3], [8.39, 0.24, 7.13], [6.74, 8.22, 9.26], [9.71, 11.93, 1.29], [1.7, 12.73, 8.98], [7.95, 4.97, 9.84], [5.82, 1.98, 9.03], [7.63, 2.43, 12.6], [10.69, 3.56, 11.61], [13.22, 1.6, 13.22], [13.36, 11.69, 6.47], [5.19, 4.51, 13.9], [6.78, 13.52, 0.13], [1.48, 7.37, 3.67], [10.47, 8.94, 0.28], [2.66, 6.83, 0.17], [13.4, 8.39, 12.39], [6.17, 7.61, 0.91], [11.77, 0.66, 5.78], [6.99, 3.59, 6.29], [13.33, 5.53, 5.6], [6.58, 10.85, 2.21], [8.61, 1.11, 3.14], [5.24, 3.17, 3.24], [4.94, 6.97, 11.57], [3.25, 9.55, 9.8], [11.65, 0.5, 2.21], [4.52, 0.36, 11.89], [12.83, 11.56, 13.71], [7.5, 10.51, 12.83], [4.84, 13.89, 4.09], [11.35, 0.42, 9.36], [1.6, 6.62, 10.54], [8.31, 7.47, 6.16], [13.86, 9.2, 8.79], [2.78, 13.04, 1.12], [13.48, 4.96, 13.12], [8.37, 10.74, 7.7], [10.15, 3.58, 0.99], [12.08, 6.84, 2.57], [2.12, 1.61, 3.54], [11.54, 8.64, 6.08], [7.92, 13.34, 10.67], [5.58, 9.55, 6.23], [2.96, 3.58, 11.04], [4.13, 10.08, 13.48], [0.61, 4.44, 2.44], [10.15, 7.63, 8.9], [4.92, 6.2, 5.04], [8.51, 7.32, 12.05], [13.38, 10.03, 3.3], [10.13, 0.43, 13.11], [11.6, 3.24, 3.98], [4.71, 5.22, 8.48], [5.03, 12.44, 8.39], [3.55, 2.67, 6.38], [3.77, 9.3, 2.76], [10.61, 10.26, 11.28], [13.65, 3.37, 10.08], [9.98, 12.01, 4.49]], "Sb": [[11.19, 8.95, 3.68], [8.93, 1.26, 9.33], [13.91, 9.28, 6.12], [13.49, 12.42, 4.15], [3.49, 1.43, 9.94], [12.64, 1.95, 7.84], [0.87, 0.5, 11.75], [13.58, 11.62, 9.62], [2.75, 5.63, 2.48], [2.95, 1.15, 13.64], [10.57, 12.87, 6.89], [2.21, 9.28, 0.87], [0.85, 11.59, 12.24], [6.62, 11.96, 6.52], [5.53, 4.59, 11.13], [10.52, 3.93, 7.9], [12.09, 5.98, 9.2], [3.12, 11.04, 7.82], [6.8, 7.59, 4.22], [11.75, 6.4, 12.15], [2.14, 4.97, 8.82], [10.88, 5.23, 5.29]], "Si": [[5.23, 9.51, 1.23], [13.77, 6.05, 3.59], [10.4, 2.19, 2.6], [2.9, 13.62, 3.17], [7.29, 8.92, 7.35], [4.81, 6.5, 13.61], [9.91, 13.4, 2.88], [9.21, 9.26, 12.55], [1.84, 8.15, 9.09], [9.69, 2.5, 13.18], [4.04, 1.89, 4.43], [8.07, 0.33, 12.55], [8.4, 6.99, 9.9], [6.19, 4.57, 4.55], [11.94, 9.8, 12.92], [7.72, 11.7, 0.62], [5.27, 3.37, 7.52], [12.83, 3.31, 12.0]]}}, "density": {"method": "The volume that VASP's r²SCAN+rVV10 gave after the learned potential's quench.", "known_error": "It was about 4% under the measured density in 32 chalcogenide glasses and films.", "g_per_cm3": 3.15}, "thermal_conductivity": {"method": "Calculated by the harmonic theory of Allen and Feldman, in r²SCAN+rVV10 without spin, by our plane-wave PAW DFT code. That relaxed the cell's atoms again at its volume, to 0.003 eV/Å, and found its force constants by perturbation theory, at 300 eV and Γ. They were interpolated to 4×4×4 wavevectors, with the long-ranged forces of the Born charges. A mode's diffusivity sums its couplings to the others by the heat flux, and we gave that sum's delta function a Gaussian's standard deviation of 0.62 meV, which is four spacings of the lower half of the modes. The modes have Bose–Einstein statistics, and the structure is frozen at every temperature. Anharmonicity, the long free paths of sound waves, any electrons' heat and a film's interfaces are left out.", "known_error": "It usually reads low, and it failed its check on changes. For about 35 chalcogenide glasses and films at room temperature, it gave a median of about 0.75 of the measured value, and 0.6 to 1.15 for eight in ten. Most bulk selenides read about 0.7, as did Ge₂Sb₂Te₅, the best-measured film, while one laboratory's films and two Te-rich glasses mostly read high. It followed the changes among bulk Ge–Ga–Se glasses, but among like tellurides it did worse than assuming none. Other temperatures are unchecked, and many such glasses soften or crystallise below 600 K.", "at_300_k_w_per_m_k": 0.195, "along_x_y_and_z_at_300_k_w_per_m_k": [0.162, 0.222, 0.2], "by_temperature_w_per_m_k": {"100 K": 0.157, "150 K": 0.175, "200 K": 0.185, "250 K": 0.191, "300 K": 0.195, "400 K": 0.199, "500 K": 0.201, "600 K": 0.203}}, "dielectric_response": {"method": "Perturbation theory in r²SCAN+rVV10 by our DFT code, on one shifted k-point, with the ions' part from the harmonic modes at Γ. One soft mode can dominate that part in a cell.", "known_error": "These weren't checked against measurements, and defect levels in a quenched cell's gap can inflate them. In 99 chalcogenide cells the electronic constant was a median 6% above that of a method in VASP, and the static one 9%.", "electronic_dielectric_constant": 6.27, "static_dielectric_constant": 14.1, "mean_born_charges_e": {"S": -1.65, "Sb": 2.46, "Si": 2.69}}, "run_times": ["r²SCAN+rVV10 relaxation, perturbation theory with a field and Allen–Feldman sums in our DFT code (102 atoms): 569 s on 16 vCPUs (AMD EPYC)."]}